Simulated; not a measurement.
{"formula": "CuI", "space_group": "F-43m", "property": "the electronic and static permittivities, Born charges and optical vibrations at Γ", "method": {"name": "the dielectric response, starting from the crystal as relaxed in r²SCAN+D3", "program": "our DFT code", "run_in": "r²SCAN+D3", "as_run": ["Our DFT code calculated the response to a field and the vibrations at Γ by perturbation theory in r²SCAN+D3, for the relaxed crystal. The k-mesh may be coarse for the vibrations. It wasn't refined further, since a small error in their forces would change the static permittivity by under 4%."], "by_quantity": ["birefringence: r²SCAN+D3, of the electrons alone, at long wavelengths; in size", "refractive index: r²SCAN+D3, of the electrons alone, at long wavelengths"], "in_general": "Perturbation theory gives the electronic permittivity and, except in most magnets, the Born charges. Where it can't take the ground state's functional, another stands in. Harmonic vibrations give the ions' part. Against measurements, r²SCAN's electronic permittivity was typically 5% off (HSE06's 2%), at worst 31% high or 66% low, and the top frequency 3%. Across 120 crystals, r²SCAN's static permittivity was typically 4% off below 20, and 21% above. Our DFT code gives the electrons' response and force constants. A repeat uses VASP. Our own scripts take slopes where runs give only forces or Berry phases, impose symmetry and sum rules, find the modes, and apply Gonze and Lee's formulas."}, "caution": "Some of these results are doubtful; see the notes after them.", "structure": {"cell": {"a": 5.98}, "sites": [["Cu", "4a", 0, 0, 0], ["I", "4c", 0.25, 0.25, 0.25]], "relaxed_in": "r²SCAN+D3", "starting_structure": "a measured one from the Crystallography Open Database"}, "values": {"electronic_permittivity": 5.76, "static_permittivity": 6.9, "refractive_index": 2.399, "birefringence": 0, "lowest_optical_vibration_at_Γ_in_cm⁻¹": 138, "highest_vibration_at_Γ_without_the_longitudinal_shift_in_cm⁻¹": 138, "highest_vibration_at_Γ_with_the_longitudinal_shift_in_cm⁻¹": 151}, "notes_on_the_results": {"notes": ["Our DFT code calculated the response to a field and the vibrations at Γ by perturbation theory in r²SCAN+D3, for the relaxed crystal. The k-mesh may be coarse for the vibrations. It wasn't refined further, since a small error in their forces would change the static permittivity by under 4%.", "Electronic permittivity ε∞, with the ions held: 5.76. Well below the gap and above the vibrations, the mean gives a refractive index of 2.399.", "Born charges in e, as means over directions: Cu +1.00, I −1.00.", "Static permittivity, with the ions free and the cell held: 6.91. The ions' part comes from the vibration at 138 cm⁻¹, whose kinetic energy is 67% Cu and 33% I.", "Optical vibrations at Γ, without the longitudinal shift, in cm⁻¹: 138* (×3). Those marked * are infrared-active. With the field that a long polar wave brings, the highest frequency in any direction is 151 cm⁻¹."]}, "run_times": {"this_calculation": ["Our DFT code, r²SCAN+D3 DFPT Γ-point phonons, permittivity and Born charges with their ground state (2 atoms, 7×7×7 k-mesh, 8×8×8 k-mesh for the field's response in a reduced basis): 37 s on 4 vCPUs (Intel Xeon)."]}}